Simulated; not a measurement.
{"formula": "Pd2Pt3Zn3", "space_group": "Immm", "property": "electric field gradients and quadrupole couplings", "method": {"name": "r²SCAN", "program": "our DFT code", "known_error": "These runs use's own PAW data, which differ from the ground state's."}, "notes": ["The gradients are for atoms at rest. Vzz is the tensor's principal value of largest size. A coupling is the size of eQVzz/h, for the isotope's tabulated quadrupole moment Q (Stone, IAEA, INDC(NDS)-0833, 2021). A site's number counts its element's sites in the structure's order.", "Spin–orbit coupling is left out, which can move the gradients at and beside Pt. In our tests it moved some heavy elements' by next to nothing, and Bi's in Bi₂Se₃ by over half."], "caution": "Some of these results are doubtful; see the notes after them.", "structure": {"cell": {"a": 3.671, "b": 4.033, "c": 15.609}, "sites": [["Pd", "4i", 0, 0, 0.2438], ["Pt", "2a", 0, 0, 0], ["Pt", "4j", 0.5, 0, 0.3781], ["Zn", "2c", 0.5, 0.5, 0], ["Zn", "4j", 0.5, 0, 0.1271]], "relaxed_in": "r²SCAN", "starting_structure": "a calculated one from the Alexandria database"}, "values": {"sites": {"Pd": {"Vzz_1e21_V_per_m2": 3.09, "asymmetry": 0.23, "isotope": "105Pd", "quadrupole_coupling_size_MHz": 49.4, "highest_NQR_line_MHz": 14.7}, "Pt1": {"Vzz_1e21_V_per_m2": 21.2, "asymmetry": 0.09, "Vzz_axis": "along a"}, "Pt2": {"Vzz_1e21_V_per_m2": 9.54, "asymmetry": 0.32, "Vzz_axis": "along a"}, "Zn1": {"Vzz_1e21_V_per_m2": -3.57, "asymmetry": 0.83, "isotope": "67Zn", "quadrupole_coupling_size_MHz": 10.5, "highest_NQR_line_MHz": 2.87}, "Zn2": {"Vzz_1e21_V_per_m2": -2.39, "asymmetry": 0.04, "isotope": "67Zn", "quadrupole_coupling_size_MHz": 7.05, "highest_NQR_line_MHz": 2.11}}}, "ground_state": {"method": "r²SCAN", "program": "our DFT code", "energy_above_hull_meV_per_atom": 33, "magnetic_order": "none"}, "notes_on_the_results": {"notes": ["By Löwdin's projections in our DFT code, Pt1's d orbitals hold 9.26 electrons, and dxy + dx²−y² − (dxz + dyz)/2 − dz² is −0.11, with z along the axis of Vzz; Pt2's d orbitals hold 9.25 electrons, and dxy + dx²−y² − (dxz + dyz)/2 − dz² is −0.10, with z along the axis of Vzz. These counts move charge from anions to cations, so they compare only between sites with like neighbours, and to about 0.03 electron. A positive imbalance makes Vzz more positive, but uneven p orbitals, which aren't counted, often outweigh it.", "The gradient at Pd, Pt1 and Pt2 is what is left of large parts that cancel. In our repeats of gradients over 0.3 × 10²¹ V/m² that passed our other checks, our DFT code's and VASP's sizes differed by over a quarter at 3 of 36 sites of Pd.", "At Pd, Zn1 and Zn2, a coarser mesh of k-points may change the gradient by up to a quarter, or by 0.04 × 10²¹ V/m² where it is small.", "We haven't compared a gradient at Pt1 and Pt2 with measurement, so the known error doesn't cover it.", "Where the asymmetry is near 1, Vzz's sign and axis say little."]}, "run_times": {"this_property": ["Our DFT code, r²SCAN single point with electric field gradients (8 atoms, 3,456 k-points): 95 s on 4 vCPUs (Intel Xeon).", "Our DFT code, r²SCAN single point with electric field gradients on a coarser k-mesh as a check (8 atoms, 1,600 k-points): 61 s on 4 vCPUs (Intel Xeon).", "Our DFT code, r²SCAN single point (8 atoms, 800 k-points): 37 s on 4 vCPUs (AMD EPYC).", "Together these used 13 vCPU-minutes."]}}